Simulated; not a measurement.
{"formula": "K2Ca(SeO3)2", "space_group": "R-3m", "property": "relaxed structure and formation energy", "method": {"name": "r²SCAN", "program": "dft", "known_error": "On oxides and halides in our tests, it missed measured formation enthalpies by 0.07 eV per atom and volumes by 1% on average. Its competing phases and elements may have used any of our builds. Put on one zero, their energies agreed within 0.13 meV per atom in nine of ten, but about one magnetic run in fifty ended in another state."}, "notes": ["A learned potential took the relaxation's first steps, and DFT finished it. No distortion of lower symmetry was looked for, except any that an order of spins or orbitals brings, so the crystal may be unstable against one.", "The hull is built from a list of measured and predicted phases of these elements, in the same method. Most of those were relaxed by a learned potential and then loosely by DFT, which in a few left the potential's cell as it was.", "The formation energy is relative to bcc K, fcc Ca, trigonal Se and O₂ molecules.", "Our list of phases has no other structure of this formula, so none was compared.", "The gap in r²SCAN is typically 20 to 30% too narrow, by our tests."], "values": {"formation_energy_eV_per_atom": -1.808, "energy_above_hull_meV_per_atom": 0, "cohesive_energy_eV_per_atom": 4.16, "band_gap_eV": 4.86, "gap_is_direct": false, "least_direct_gap_eV": 4.91, "density_g_per_cm3": 3.39, "volume_Å3_per_atom": 16.59, "magnetic_order": "none", "dimensions_of_bonding": 3, "is_polar": false, "nearest_neighbours_Å": {"Se–O": 1.7, "Ca–O": 2.35, "K–O": 2.83}, "neighbours": {"K": "9 O (3 at 2.83 and 6 at 3.08 Å) and 1 Se at 3.44 Å [3 more Se at 3.77 Å]", "Ca": "6 O at 2.35 Å [CaO₆ octahedron, angles 82 to 98°]", "Se": "3 O at 1.70 Å and 1 K at 3.44 Å", "O": "1 Se at 1.70 Å, 1 Ca at 2.35 Å and 3 K (1 at 2.83 and 2 at 3.08 Å)"}, "shortest_distances_of_other_pairs_Å": {"K–K": 3.52, "K–Ca": 3.72}, "lowest_mixture_of_other_formulas": [{"formula": "K2SeO3", "space_group": "P-3", "share_of_atoms": 0.545, "formation_energy_eV_per_atom": -1.605, "structure_is_by_analogy": true}, {"formula": "CaSeO3", "space_group": "P2_1/c", "share_of_atoms": 0.455, "formation_energy_eV_per_atom": -2.038, "structure_is_from": "the Materials Project"}], "energy_above_that_mixture_meV_per_atom": -6}, "structure": {"cell": {"a": 5.77, "c": 18.984}, "sites": [["K", "6c", 0, 0, 0.1962], ["Ca", "3a", 0, 0, 0], ["Se", "6c", 0, 0, 0.3775], ["O", "18h", 0.1547, 0.8453, 0.5859]], "relaxed_in": "r²SCAN", "before_relaxation": {"source": "a calculated one, made by putting other elements into a structure from the Materials Project or the Crystallography Open Database and relaxing it with the learned potential PET-OMat", "space_group": "R-3m", "cell": {"a": 5.864, "c": 19.598}, "sites": [["K", "6c", 0, 0, 0.196], ["Ca", "3a", 0, 0, 0], ["Se", "6c", 0, 0, 0.3767], ["O", "18h", 0.1552, 0.8448, 0.5876]]}}, "notes_on_the_results": {"notes": ["Through its 6 O, Ca shares corners with 6 Se. Through its 3 O, Se shares corners with 3 Ca. That count leaves out K.", "The relaxed crystal is itself among the listed phases, one built by analogy with a form of K₂CdSe₂O₆.", "No moments survive from a start with parallel spins.", "The band gap is indirect, from the zone-boundary point k = (0, 0.5, 1) to a point near k = (0.32, 0.29, 0.1). The least direct gap lies at a point near k = (0.34, 0.34, 0). Here k is in the reciprocal axes of the conventional cell."]}, "run_times": {"relaxation_and_ground_state": ["The learned potential PET-MAD, first guess at the structure, which DFT may not use (11 atoms): 14 s on 4 vCPUs (AMD EPYC).", "r²SCAN single point, 2 runs (11 atoms): 8 s (245 k-points) and 12 s (4×4×4 k-mesh, spin-polarised) on 4 vCPUs (Intel Xeon).", "r²SCAN relaxation (11 atoms, 4×4×4 k-mesh, 6 steps): 10 s on 4 vCPUs (Intel Xeon).", "r²SCAN single point with band energies, 3 runs (11 atoms, 4×4×4 k-mesh): from 7 s (bands at 15 k-points) to 10 s (bands at 52 k-points) on 4 vCPUs (Intel Xeon), summing to 26 s.", "Together these used 4.7 vCPU-minutes."]}}